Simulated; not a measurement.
{"formula": "Ca2FePdO6", "space_group": "C2/m", "property": "phonon spectrum", "method": {"name": "harmonic phonons by finite displacements in r²SCAN+U", "program": "Our DFT code for the forces and phonopy 4.13 for the interpolation, with our own scripts for the force constants and sums", "known_error": "In our tests of r²SCAN, 11 of 136 crystals with a measured structure had an imaginary mode, and in 7 crystals whose lowest mode was at 20i to 73i cm⁻¹, VASP's lay within 9 cm⁻¹ of it."}, "notes": ["The force constants are from frozen waves at 8 distinct wavevectors, on a superlattice that is at least 10 Å across.", "Its magnetic state has less symmetry than its space group, as has any distortion that comes with it, which can split modes, and where it makes two kinds of one named point, the softer is listed.", "The electrons are smeared by 0.15 eV, which weakens any anomaly that comes from the Fermi surface.", "The zone's boundary is listed only where a wave doubles the cell.", "r²SCAN can invent an imaginary mode in a magnetic metal: in our test it gave a stable ferromagnet (hcp Co) a large one, in two programs.", "The k-points can move a metal's low modes far: in our tests a denser mesh raised one by half in one metal, and made a large imaginary one real in another.", "The dispersion's lines are in the reciprocal axes of the conventional cell, and run from Γ up to the wave that doubles the primitive cell. A point with * is interpolated, which is least sure for the lowest branches, and can make a real mode imaginary. The moments make some equivalent directions unlike. Each line is only one of those, and its indices don't say which.", "A negative frequency is an imaginary one.", "Wavevectors q are in the reciprocal axes of the conventional cell.", "The remaining notes are on the crystal's structure and ground state.", "r²SCAN+U can choose the wrong magnetic order, or give one to a crystal that really has none."], "caution": "Some of these results are doubtful; see the notes after them.", "values": {"has_imaginary_modes": true, "most_imaginary_frequency_cm-1": -120, "most_imaginary_at": "q = (1, 0, 0)", "highest_frequency_cm-1": 654, "optical_frequencies_at_gamma_cm-1": [109, 113, 139, 200, 212, 230, 234, 241, 242, 265, 284, 291, 295, 319, 333, 344, 366, 378, 397, 417, 428, 514, 525, 547, 559, 571, 601], "frequencies_at_zone_boundary_cm-1": {"q = (1, 0, 0)": [-120, 76, 119, 145, 162, 168, 168, 175, 177, 186, 232, 239, 242, 291, 295, 328, 336, 349, 350, 367, 392, 418, 432, 447, 532, 535, 548, 554, 579, 593], "q = (1, 0, 1/2)": [-61, -2, 98, 110, 113, 143, 157, 176, 210, 219, 227, 256, 260, 272, 284, 300, 301, 333, 340, 357, 362, 390, 425, 447, 468, 483, 518, 561, 578, 616], "q = (1/2, 1/2, 0)": [-58, 75, 99, 130, 143, 172, 189, 190, 202, 229, 244, 260, 271, 281, 294, 296, 315, 319, 348, 360, 387, 400, 410, 420, 434, 472, 509, 555, 595, 602], "q = (0, 0, 1/2)": [-14, 39, 110, 123, 132, 151, 163, 165, 201, 217, 233, 247, 260, 273, 276, 287, 318, 327, 334, 350, 378, 407, 421, 437, 441, 480, 494, 552, 582, 623], "q = (1/2, 1/2, 1/2)": [87, 120, 133, 138, 151, 158, 165, 169, 186, 191, 236, 258, 273, 291, 305, 311, 328, 349, 350, 369, 384, 390, 438, 441, 524, 544, 554, 559, 560, 589]}, "dispersion_cm-1": {"(ζ, 0, 0)": {"ζ = 0": [0, 0, 0, 109, 113, 139, 200, 212, 230, 234, 241, 242, 265, 284, 291, 295, 319, 333, 344, 366, 378, 397, 417, 428, 514, 525, 547, 559, 571, 601], "ζ = 1/2*": [-84, -36, 68, 117, 136, 170, 176, 186, 195, 198, 219, 238, 243, 291, 314, 321, 323, 336, 343, 364, 385, 395, 427, 433, 456, 487, 525, 549, 561, 571], "ζ = 1": [-120, 76, 119, 145, 162, 168, 168, 175, 177, 186, 232, 239, 242, 291, 295, 328, 336, 349, 350, 367, 392, 418, 432, 447, 532, 535, 548, 554, 579, 593]}, "(0, ζ, 0)": {"ζ = 0": [0, 0, 0, 109, 113, 139, 200, 212, 230, 234, 241, 242, 265, 284, 291, 295, 319, 333, 344, 366, 378, 397, 417, 428, 514, 525, 547, 559, 571, 601], "ζ = 1/2*": [66, 95, 132, 133, 133, 155, 173, 185, 211, 232, 271, 273, 278, 284, 291, 303, 322, 334, 337, 357, 394, 406, 419, 420, 477, 507, 526, 541, 629, 636], "ζ = 1": [-120, 76, 119, 145, 162, 168, 168, 175, 177, 186, 232, 239, 242, 291, 295, 328, 336, 349, 350, 367, 392, 418, 432, 447, 532, 535, 548, 554, 579, 593]}, "(0, 0, ζ)": {"ζ = 0": [0, 0, 0, 109, 113, 139, 200, 212, 230, 234, 241, 242, 265, 284, 291, 295, 319, 333, 344, 366, 378, 397, 417, 428, 514, 525, 547, 559, 571, 601], "ζ = 1/4*": [31, 52, 111, 117, 122, 161, 176, 182, 203, 205, 220, 253, 276, 281, 290, 296, 311, 332, 353, 359, 374, 399, 417, 441, 473, 489, 510, 556, 578, 624], "ζ = 1/2": [-14, 39, 110, 123, 132, 151, 163, 165, 201, 217, 233, 247, 260, 273, 276, 287, 318, 327, 334, 350, 378, 407, 421, 437, 441, 480, 494, 552, 582, 623]}}, "density_of_states": {"bin_width_cm-1": 40, "percent_of_modes": [1, 3, 6, 9, 9, 7, 9, 11, 10, 7, 7, 4, 5, 6, 4, 3, 0], "percent_imaginary": 1.1}, "mean_frequency_cm-1": null, "zero_point_energy_meV_per_atom": null, "vibrational_entropy_J_per_K_mol_atoms": null, "isochoric_heat_capacity_J_per_K_mol_atoms": null}, "structure": {"cell": {"a": 9.361, "b": 5.372, "c": 5.467, "beta": 125.19}, "sites": [["Ca", "4i", 0.2508, 0, 0.7645], ["Fe", "2a", 0, 0, 0], ["Pd", "2d", 0, 0.5, 0.5], ["O", "4i", 0.247, 0, 0.3417], ["O", "8j", 0.0557, 0.2478, 0.8105]], "relaxed_in": "r²SCAN+U (U = 2.5 eV on Fe)", "starting_structure": "a calculated one from the Alexandria database"}, "ground_state": {"method": "r²SCAN+U", "program": "our DFT code", "energy_above_hull_meV_per_atom": 63, "magnetic_order": "antiferromagnetic", "kind_of_order_is_decided_in_this_method": false}, "notes_on_the_results": {"notes": ["The imaginary modes weren't calculated again with more k-points, although too few can make one where the bands are steep.", "There are imaginary modes at 5 of the 8 wavevectors that were calculated. The lowest calculated mode is 120i cm⁻¹ at the zone-boundary point q = (1, 0, 0). It has 57% of its kinetic energy on O and 43% on Ca. O moves furthest. So the crystal, as calculated, would distort at 0 K, unless zero-point motion prevents it. Heat can make such a structure stable, which harmonic phonons can't show.", "The sums over the modes don't count as values, since they need every mode to be real. With every imaginary mode, which is 1.1% of all, taken as a real one of the same size, the sums over the zone give a mean frequency of 311 cm⁻¹, a zero-point energy of 57.8 meV per atom, and at 298 K an entropy of 21.4 and a heat capacity of 20.3 J/(K·mol of atoms).", "It's calculated as a metal, without LO–TO splitting, so if the real crystal has a gap, the top of each band of modes may be too low.", "The forces are those of its calculated antiferromagnetic order at 0 K.", "The remaining notes are on the crystal's structure and ground state.", "The crystal's relaxation began in space group R-3 with 10 atoms in the primitive cell, and didn't keep that symmetry.", "Another structure of this formula, one from Alexandria in space group P2_1/c, lies 20 meV per atom below the crystal.", "The magnetic order is undecided, since the states that were compared may fill their orbitals differently.", "Against the structure on which the magnetic orders were first compared, the lowest one's relaxation strains the crystal by up to 2.7% and shifts atoms by up to 0.34 Å.", "The crystal comes out as a metal with its U, which suits insulators: a U favours moments, and an order of charges or orbitals that would open a gap can be missed."]}, "run_times": {"this_property": ["Our DFT code, r²SCAN+U single point, 151 runs (spin-polarised): from 37 s (20 atoms, 256 k-points) to 6.6 min (40 atoms, 128 k-points) on 16 vCPUs, summing to 7.0 h.", "phonopy, phonon spectrum and thermal properties from given force constants (10 atoms): 2 s on 4 vCPUs (AMD EPYC).", "phonopy, phonon density of states from given force constants (10 atoms): 1 s on 4 vCPUs (AMD EPYC).", "phonopy, phonon dispersion from given force constants (10 atoms): 1 s on 4 vCPUs (AMD EPYC).", "Together these used 112 vCPU-hours."]}}